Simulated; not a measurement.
{"formula": "Na2Ti6O13", "space_group": "C2/m", "property": "relaxed structure and ground state", "method": {"name": "vdW-DF3-opt2", "program": "VASP 6.6.1", "in_general": "The crystal is relaxed with density functional theory in VASP, a plane-wave PAW code, using vdW-DF3-opt2, a nonlocal van der Waals functional, with spin. DFT starts from a learned potential's guess (PET-MAD or PET-OMat) where that lies near the starting structure, and from the starting structure too where the guess goes far. A few collinear magnetic orders are tried wherever a moment survives, and the relaxation keeps the starting symmetry unless such an order lowers it. All this is at 0 K, for perfectly ordered crystals, without zero-point energy, spin–orbit coupling or a Hubbard U. VASP gives the energies, forces and stresses, and our own optimiser moves the atoms and the cell, with the stress corrected for the finite cutoff."}, "values": {"volume_Å3_per_atom": 12.21, "density_g_per_cm3": 3.5, "formation_energy_eV_per_atom": -3.094, "band_gap_eV": 3.03, "least_direct_gap_eV": 3.04, "magnetic_order": "none"}, "structure": {"cell": {"a": 15.09, "b": 3.734, "c": 9.209, "beta": 98.79}, "sites": [["Na", "4i", 0.4616, 0, 0.2691], ["Ti", "4i", 0.1147, 0, 0.0965], ["Ti", "4i", 0.1652, 0, 0.436], ["Ti", "4i", 0.2274, 0, 0.7693], ["O", "2a", 0, 0, 0], ["O", "4i", 0.069, 0, 0.2929], ["O", "4i", 0.1257, 0, 0.6153], ["O", "4i", 0.1638, 0, 0.9146], ["O", "4i", 0.2405, 0, 0.2476], ["O", "4i", 0.2977, 0, 0.5705], ["O", "4i", 0.3563, 0, 0.8807]], "relaxed_in": "vdW-DF3-opt2", "starting_structure": "a measured one from the Crystallography Open Database", "before_relaxation": {"space_group": "C2/m", "cell": {"a": 15.11, "b": 3.744, "c": 9.169, "beta": 98.98}, "sites": [["Na", "4i", 0.4611, 0, 0.2658], ["Ti", "4i", 0.1144, 0, 0.0973], ["Ti", "4i", 0.1663, 0, 0.4364], ["Ti", "4i", 0.228, 0, 0.7709], ["O", "2a", 0, 0, 0], ["O", "4i", 0.0705, 0, 0.2924], ["O", "4i", 0.1266, 0, 0.6141], ["O", "4i", 0.1637, 0, 0.9132], ["O", "4i", 0.24, 0, 0.2447], ["O", "4i", 0.297, 0, 0.5713], ["O", "4i", 0.3567, 0, 0.883]]}}, "measured": ["Measured at an unlisted temperature: a = 15.110 Å, b = 3.744 Å, c = 9.169 Å and β = 98.98° (Kataoka et al., Chemistry of Materials, 2011; COD 4000748). The relaxed volume is 0.1% larger. In the measured cell, the relaxed fractional coordinates put every atom within 0.03 Å of its measured place."], "notes_on_the_results": {"notes": ["Relaxed Na₂Ti₆O₁₃: space group C2/m, 21 atoms in the primitive cell, 12.21 Å³ per atom, 3.50 g/cm³", "Neighbours: Na has 6 O (2 at 2.46, 2 at 2.60 and 2 at 2.99 Å) [4 more O at 3.22 to 3.31 Å]. Ti1, Ti2 and Ti3 have 6 O at 1.76 to 2.25 Å [TiO₆ octahedron, uneven bonds, angles 77 to 109°]. O1 has 2 Ti at 1.82 Å (180° apart). O2 has 2 Ti at 1.81 and 2.03 Å (108° apart) and 2 Na at 2.46 Å. O3 has 2 Ti at 1.84 and 1.92 Å (109° apart) and 2 Na at 2.60 Å. O4 has 2 Ti at 1.76 and 1.93 Å (170° apart) and 2 Na at 2.99 Å. O5 has 4 Ti (2 at 1.94, 1 at 2.18 and 1 at 2.21 Å, the nearest two 148° apart). O6 has 4 Ti (2 at 1.95, 1 at 2.19 and 1 at 2.25 Å). O7 has 3 Ti (2 at 1.92 and 1 at 2.06 Å). The shortest Ti–Ti distance is 3.07 Å, Na–Ti 3.38 Å and Na–Na 3.73 Å.", "Formation energy: −3.094 eV per atom, from bcc Na (space group Im-3m), ω-Ti (space group P6/mmm; vdW-DF3-opt2 puts this form 12 meV per atom lower than hcp Ti) and O₂ molecules.", "Magnetism: no moments survive from a start with parallel spins.", "Band gap (vdW-DF3-opt2): 3.03 eV, indirect, from a point near k = (0.32, 0.41, −0.27) to a point near k = (1, 0.33, 0). The least direct gap is 3.04 eV, at a point near k = (1, 0.33, 0). Here k is in the reciprocal axes of the conventional cell."]}, "run_times": {"this_calculation": ["VASP, vdW-DF3-opt2 single point, 2 runs (21 atoms): 69 s (25 k-points, spin-polarised, light settings) and 1.9 min (80 k-points) on 32 vCPUs (AMD EPYC).", "The learned potential PET-OMat, finite-difference Hessian to precondition DFT's relaxation (21 atoms): 13 s on 4 vCPUs (AMD EPYC).", "VASP, vdW-DF3-opt2 relaxation (21 atoms, 25 k-points, 3 steps): 2.1 min on 32 vCPUs (AMD EPYC).", "VASP, vdW-DF3-opt2 single point with band energies (21 atoms, 48 k-points, bands at 141 k-points): 11 min on 32 vCPUs (AMD EPYC).", "Together these used 8.8 vCPU-hours."]}}